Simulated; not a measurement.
{"formula": "Ba2CaFeO6", "space_group": "Fm-3m", "property": "optical response and colour of a metal", "method": {"name": "r²SCAN+U (U = 2.5 eV on Fe)", "program": "dft", "known_error": "In our tests on 21 metals, its reflectance near 633 nm missed the measured one by 4 percentage points in the median, but by 19 to 28 in copper, TiN and AuAl₂, and in an earlier test by 38 in VN."}, "notes": ["The spectrum is that of independent particles, without local fields or spin–orbit coupling. The free electrons' damping isn't calculated, but taken as 0.1 eV. The transitions between bands are smeared by 0.1 eV, and their lifetimes, which would smooth peaks and dips, are left out.", "A reflectance is a flat surface's at normal incidence, and the colour is that of its mirror reflection in daylight. They and ε are means over polarisations. The film is free-standing and has that mean ε, and the sunlight is AM1.5G. The sphere is far smaller than the wavelength, and a value for a range is a mean over photon energy.", "These are the figures of the magnetic order that is given, and can change much with that order. The plasma energy and colour can be far off if the moments are false.", "The lowest plasmon is taken as the first energy at which ε₁ rises through zero with an ε₂ under 2, or under 5 if that zero is sharp. The strongest peak of energy loss can lie far higher. Over 8 eV ε₁ often grazes zero, so the plasmon can be many eV wide, and another zero could have counted. Its energy hasn't been tested against measurement.", "The remaining notes are on the crystal's structure and ground state.", "r²SCAN+U can choose the wrong magnetic order, or give one to a crystal that really has none."], "caution": "The crystal's structure or ground state is in some doubt; see the notes after the results.", "structure": {"cell": {"a": 8.237}, "sites": [["Ba", "8c", 0.25, 0.25, 0.25], ["Ca", "4a", 0, 0, 0], ["Fe", "4b", 0.5, 0.5, 0.5], ["O", "24e", 0.2753, 0, 0]], "relaxed_in": "r²SCAN+U (U = 2.5 eV on Fe)", "starting_structure": "a calculated one from the Open Quantum Materials Database"}, "values": {"unscreened_plasma_energy_of_free_electrons_eV": 1.67, "lowest_plasmon_eV": 19.97, "interband_onset_eV": null, "reflectance_percent": {"450 nm": 34, "550 nm": 27, "633 nm": 19, "650 nm": 18}, "permittivity_at_633_nm": {"ε1": 6.5, "ε2": 0.05}, "interband_ε2": {"0.5 eV": 5.7, "0.75 eV": 2.7, "1 eV": 1.2, "1.25 eV": 1.1, "1.5 eV": 0.19, "2 eV": 0.03, "3 eV": 7.9, "5 eV": 3.6}, "colour_CIELAB": {"L*": 58, "a*": -5, "b*": -12, "C*": 13}, "sunlight_absorbed_by_an_opaque_piece_percent": 79, "daylight_through_a_10_nm_film_percent": 72, "absorption_of_a_small_sphere_in_water_um2_per_um3": {"400 to 700 nm": 10, "700 to 1350 nm": 2.8}, "mean_interband_ε2_from_800_to_2500_nm": 1.9}, "ground_state": {"method": "r²SCAN+U", "program": "dft", "energy_above_hull_meV_per_atom": 76, "magnetic_order": "ferromagnetic"}, "notes_on_the_results": {"notes": ["The mean ε₁ first rises through zero at 0.88 eV, but with an ε₂ of 2.2 that is too damped to count as a plasmon. With such a loss a zero counts only if its width is under a fifth of its energy, and this one's width is 0.41 eV. The lowest zero that is sharp, or has little loss, is the plasmon at 19.97 eV.", "Up to 8 eV, the mean ε₂ of the transitions between bands has local peaks of 9.5 at 2.8 eV, 5.3 at 4.8 eV and 3.7 at 6.2 eV. It is already over 1 at 0.3 eV, the lowest energy that is looked at, so no onset is given. But it falls under 1 higher up. Counting only energies below 5 eV, it stays there longest from 1.28 eV, and that stretch ends at 2.23 eV. A clear window, in which it stays under 1 just above the plasmon, is looked for only where the plasmon lies under 5 eV.", "Between 0.5 and 5 eV, a small sphere of it in water absorbs with its most prominent peak at 3.18 eV, where its cross-section for each volume is 47 μm² per μm³ and ε is 0.03 + 4.3i. The sphere's plasmon needs ε₁ near −3.5 and a small ε₂.", "The remaining notes are on the crystal's structure and ground state.", "The Fe ions lie on a symmetry axis and, by a rough count from the net moment, may have their d level partly filled. Uniform strains that split it led to no clearly lower state, but no run started from a Jahn–Teller distortion that alternates from ion to ion. So r²SCAN+U could have missed a gap that needs such a distortion, or an order of the orbitals or charges.", "The crystal comes out as a metal with its U, which suits insulators: a U favours moments, and an order of charges or orbitals that would open a gap can be missed."]}, "run_times": {"this_property": ["r²SCAN+U single point with independent-particle optics (10 atoms, 1,024 k-points, 64 empty bands, k·p interpolation between the k-points, spin-polarised): 30 min on 4 vCPUs (AMD EPYC)."]}}